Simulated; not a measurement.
{"formula": "NiZrF6", "space_group": "R-3", "property": "dielectric response", "method": {"name": "r²SCAN+U (U = 2.4 eV on Ni) finite displacements for the vibrations and the Born charges, by forces and Berry phases, and HSE06 perturbation theory for the electronic permittivity, at 0 K, in its magnetic order and averaged over that order's domains", "program": "dft", "known_error": "In our tests of this method on magnetic insulators in which HSE06 gave a value, most of them with a U, the electronic permittivity was typically 5% from the measured one (12 crystals, whose mean errors reached 10%), and the static one typically 7% (15, many measured at room temperature, whose mean errors reached 21%)."}, "notes": ["Perturbation theory here doesn't take r²SCAN with spin, so the electronic permittivity is HSE06's, on the same structure.", "The indices and the reflectance, at normal incidence, hold well below the gap and above the vibrations, and the polarisability is by Clausius and Mossotti's relation. A single permittivity is a mean over directions, and the single index and the reflectance follow from the mean electronic permittivity. The principal indices are listed lowest first, and the birefringence is their spread.", "Tensors have x along a and y in the plane of a and b, and a Born tensor is that of the atom at its site's listed position, with a row for each direction of the field.", "The listed frequencies are harmonic, at Γ and transverse, with each degenerate set given once. Stability away from Γ wasn't calculated.", "The remaining notes are on the crystal's structure and ground state.", "In our tests on five chlorides and bromides, the gap in r²SCAN with a U was up to 1.5 eV too narrow. We have tested no fluoride, whose gap may be several eV too narrow.", "r²SCAN+U can choose the wrong magnetic order, or give one to a crystal that really has none."], "values": {"static_permittivity": 5.74, "electronic_permittivity": 2.2, "ionic_permittivity": 3.53, "refractive_index": 1.48, "principal_refractive_indices": [1.481, 1.481, 1.492], "birefringence": 0.01, "reflectance_below_the_gap": 0.038, "electronic_polarisability_Å3_per_formula_unit": 7.87, "static_permittivity_tensor": [[5.64, 0, 0], [0, 5.64, 0], [0, 0, 5.93]], "electronic_permittivity_tensor": [[2.19, 0, 0], [0, 2.19, 0], [0, 0, 2.22]], "born_charges_e": [{"site": "Ni", "mean": 2.37, "tensor": [[2.32, 0.25, 0], [-0.25, 2.32, 0], [0, 0, 2.46]]}, {"site": "Zr", "mean": 4.79, "tensor": [[4.76, -0.32, 0], [0.32, 4.76, 0], [0, 0, 4.83]]}, {"site": "F", "mean": -1.19, "tensor": [[-1.54, -0.35, 0.74], [-0.38, -0.82, 0.33], [0.75, 0.31, -1.22]]}], "infrared_active_frequencies_cm-1": [151, 167, 191, 199, 312, 314, 502, 503], "permittivity_that_each_adds": [0.1, 0.03, 1.1, 0.73, 0.28, 0.02, 0.46, 0.82], "other_optical_frequencies_cm-1": [95, 175, 249, 266, 487, 644], "highest_polar_longitudinal_frequency_cm-1": 653}, "structure": {"cell": {"a": 5.345, "c": 13.961}, "sites": [["Ni", "3a", 0, 0, 0], ["Zr", "3b", 0, 0, 0.5], ["F", "18f", 0.0022, 0.4003, 0.7499]], "relaxed_in": "r²SCAN+U (U = 2.4 eV on Ni)", "starting_structure": "a guess, made by putting other elements into another crystal's structure, and relaxing or resizing it with learned potentials"}, "ground_state": {"method": "r²SCAN+U", "program": "dft", "energy_above_hull_meV_per_atom": 19, "magnetic_order": "antiferromagnetic"}, "notes_on_the_results": {"notes": ["Of the 3.53 that the ions add to the mean permittivity, 1.10 comes from the vibration at 191 cm⁻¹ (kinetic energy 51% F, 25% Zr and 24% Ni), 0.82 from that at 503 cm⁻¹ (83% F and 16% Zr) and 0.73 from that at 199 cm⁻¹ (72% F, 15% Ni and 12% Zr). The lowest vibration that adds 0.1 or more is at 151 cm⁻¹ (97% F), and adds 0.10. The polar vibrations' mean frequency, weighted by what each adds and taken over inverse squares, is 238 cm⁻¹.", "The lowest optical vibration's kinetic energy is 100% F, and the highest one's 100% F.", "The structure's symmetry forbids piezoelectricity.", "For comparison, the crystal was relaxed again and calculated wholly in PBEsol, with a U of 6.2 eV on Ni. Its volume there is 10.4% larger. Its gap on the k-mesh is then 5.99 eV. That gives a mean electronic permittivity of 2.26 and a static one of 5.50, with the lowest vibration at 26 cm⁻¹. That relaxation, and any run in PBEsol with phonons or Berry phases, count in this record's times, but not in its values."]}, "run_times": {"this_property": ["r²SCAN+U finite-difference Γ-point phonons with their ground state (16 atoms, 48 k-points, spin-polarised): 9.7 min on 16 vCPUs (Intel Xeon).", "r²SCAN+U single point with Berry-phase polarisation, 25 runs (16 atoms, 60 k-points, spin-polarised): 11 to 26 s each on 16 vCPUs, summing to 8.7 min.", "HSE06 single point (16 atoms, 12 k-points, spin-polarised): 49 s on 16 vCPUs (Intel Xeon).", "HSE06 DFPT permittivity and Born charges with their ground state (16 atoms, 12 k-points, further k-points of its own for the field's response, spin-polarised): 7.5 min on 16 vCPUs (Intel Xeon).", "PBEsol+U single point (16 atoms, 48 k-points, spin-polarised): 15 s on 4 vCPUs (AMD EPYC).", "PBEsol+U single point (16 atoms, 168 k-points, spin-polarised): 20 s on 16 vCPUs (AMD EPYC).", "PBEsol+U relaxation (16 atoms, 48 k-points, spin-polarised, 10 steps): 23 s on 16 vCPUs (AMD EPYC).", "PBEsol+U single point with band energies, 2 runs (16 atoms, 168 k-points, spin-polarised): 26 s (bands at 91 k-points) and 33 s (bands at 156 k-points) on 16 vCPUs (AMD EPYC).", "PBEsol+U DFPT Γ-point phonons, permittivity and Born charges with their ground state (16 atoms, 32 k-points, further k-points of its own for the field's response, spin-polarised): 1.8 min on 16 vCPUs (Intel Xeon).", "Together these used 8.1 vCPU-hours."]}}